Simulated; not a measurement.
{"formula": "YSc", "space_group": "Pmma", "property": "surface energy and work function", "of": {"face": "(1 0 1)", "terminations": ["Y, with Y at 0.62 Å beneath it as cut", "Sc, with Sc at 0.74 Å beneath it as cut"]}, "method": {"name": "r²SCAN on a slab", "program": "dft", "known_error": "In our r²SCAN tests on four faces of Fe and Ni, work functions were 0.25 to 1.0 eV too low, and Fe's mean surface energy matched measurement; other magnets' are untested."}, "notes": ["The slab was started in the crystal's magnetic order, and no other was tried at the face.", "The surface stress is rough: in our test on one face of a metal, it went from 0.8 to 1.9 N/m with the mesh and the thickness.", "The moments are sizes, for each element's outermost atoms, however deep those lie. Each is within a sphere whose radius is about 0.4 of its atom's shortest bond, so a change in that bond at the face changes the value by that alone.", "The cut breaks 28.0 Y–Sc (3.39 to 3.55 Å), 3.5 Sc–Sc (3.39 Å) and 3.5 Y–Y (3.50 Å) bonds per nm², for the two new faces together.", "The slab's two sides differ, so its energy and stress are their means, and any pair of numbers is in the order of the terminations.", "The slab is bare and stoichiometric. A learned potential (PET-OMat) chose its cut and starting positions, from which r²SCAN relaxed it, with its middle held. A reconstruction may have been missed, and no other thickness was tried.", "The remaining notes are on the crystal's structure and ground state.", "r²SCAN can give a metal moments that are too large, or that the real one lacks, and can choose the wrong order."], "caution": "Some of these results are doubtful; see the notes after them.", "values": {"mean_surface_energy_J_per_m2": 1.22, "work_function_eV": [3.05, 2.99], "mean_tensile_surface_stress_averaged_over_directions_N_per_m": 0.7, "outer_atoms_move_out_from_slab_middle_A": [{"Y": -0.21}, {"Sc": -0.28}], "moment_within_spheres_of_topmost_atoms_μB": [{"Y": 0.25, "Sc": 0.21}, {"Y": 0.21, "Sc": 0.12}], "their_moment_within_spheres_in_the_crystal_μB": [{"Y": 0.34, "Sc": 0.51}, {"Y": 0.34, "Sc": 0.51}]}, "structure": {"cell": {"a": 5.593, "b": 3.48, "c": 6.005}, "sites": [["Y", "2e", 0.25, 0, 0.1746], ["Sc", "2f", 0.25, 0.5, 0.6598]], "relaxed_in": "r²SCAN", "starting_structure": "a calculated one from the Alexandria database", "slab": {"atoms": 12, "thickness_A": 12.3, "surface_cell": {"a": 3.48, "b": 8.21, "gamma": 90.0}}}, "ground_state": {"method": "r²SCAN", "program": "dft", "energy_above_hull_meV_per_atom": 30, "magnetic_order": "ferromagnetic"}, "notes_on_the_results": {"notes": ["Those differ slightly, which adds to the error of any difference between the runs, and can by itself fail a check.", "Another cut of this face gives 1.22 J/m², as the mean of its two sides.", "Another cut of this face gives 1.22 J/m².", "The remaining notes are on the crystal's structure and ground state.", "An estimate puts this formula's other structure higher. It rests on a stored DFT result in the DFT code's r²SCAN+rVV10, shifted by a fit to the scale of the DFT code's r²SCAN. Only the shift depends on a structure that a learned potential relaxed."]}, "run_times": {"this_property": ["The learned potential PET-OMat, first guess at the structure, which DFT may not use (4 atoms): 9 s on 4 vCPUs (AMD EPYC).", "The learned potential PET-OMat, screening and relaxations of candidate slabs, 3 runs (at most 96 atoms): from 20 s (1 face) to 47 s (12 faces) on 16 vCPUs, summing to 88 s.", "r²SCAN relaxation in a fixed cell, 6 runs (spin-polarised, cell with vacuum): from 35 s (12 atoms, 66 k-points, 4 steps) to 6.4 min (24 atoms, 33 k-points, 6 steps) on 16 vCPUs, summing to 14 min.", "r²SCAN single point, 8 runs (spin-polarised): from 15 s (4 atoms, 1,728 k-points) to 3.2 min (12 atoms, 112 k-points, cell with vacuum) on 16 vCPUs, summing to 10 min.", "r²SCAN single point (24 atoms, 64 k-points, spin-polarised, cell with vacuum): 10 min on 16 vCPUs (AMD EPYC).", "Together these used 9.5 vCPU-hours.", "These runs were for 5 cuts of its faces together."]}}